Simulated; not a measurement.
{"formula": "Nd2Co3Al9", "space_group": "Cmcm", "property": "electric field gradients and quadrupole couplings", "method": {"name": "r²SCAN", "program": "our DFT code", "known_error": "In our tests on 74 crystals, 83 quadrupole couplings of various elements lay typically 10% from the measured ones, and within 25% four times in five, though small ones can be far off."}, "notes": ["The gradients are for atoms at rest. Vzz is the tensor's principal value of largest size. A coupling is the size of eQVzz/h, for the isotope's tabulated quadrupole moment Q (Stone, IAEA, INDC(NDS)-0833, 2021). A site's number counts its element's sites in the structure's order.", "In our tests on five metals of lanthanides with 4f in the core, each relaxed in both codes, our DFT code's and VASP's gradients at atoms other than the lanthanide and Pt differed by up to a quarter, and small ones and their asymmetries by more.", "Any hyperfine field from the 4f moments of Nd is left out.", "The remaining notes are on the crystal's structure and ground state.", "Nd is calculated as trivalent, with its 4f electrons held in the core, so their moment and levels are left out. Its PAW file is pslibrary's, regenerated with an added f projector that was set by agreement with VASP.", "r²SCAN puts the magnetic metals Cr, Fe and Co too low in energy beside many of their compounds, so one that has been made can seem unstable, most of all where that element is among its competing phases."], "caution": "Some of these results are doubtful; see the notes after them.", "values": {"sites": {"Nd": {"Vzz_1e21_V_per_m2": null}, "Co1": {"Vzz_1e21_V_per_m2": -1.5, "asymmetry": 0.95, "isotope": "59Co", "quadrupole_coupling_size_MHz": 15.2, "highest_NQR_line_MHz": 2.94}, "Co2": {"Vzz_1e21_V_per_m2": 1.25, "asymmetry": 0.37, "isotope": "59Co", "quadrupole_coupling_size_MHz": 12.7, "highest_NQR_line_MHz": 2.69}, "Al1": {"Vzz_1e21_V_per_m2": 1.43, "asymmetry": 0.67, "Vzz_axis": "along a", "isotope": "27Al", "quadrupole_coupling_size_MHz": 5.08, "highest_NQR_line_MHz": 1.42}, "Al2": {"Vzz_1e21_V_per_m2": 4.05, "asymmetry": 0.06, "Vzz_axis": "at 78° to its shortest bond (to Co)", "isotope": "27Al", "quadrupole_coupling_size_MHz": 14.3, "highest_NQR_line_MHz": 4.3}, "Al3": {"Vzz_1e21_V_per_m2": 1.65, "asymmetry": 0.77, "Vzz_axis": "at 89° to its shortest bond (to Co)", "isotope": "27Al", "quadrupole_coupling_size_MHz": 5.86, "highest_NQR_line_MHz": 1.61}, "Al4": {"Vzz_1e21_V_per_m2": 1.88, "asymmetry": 0.11, "Vzz_axis": "at 69° to its shortest bond (to Co)", "isotope": "27Al", "quadrupole_coupling_size_MHz": 6.67, "highest_NQR_line_MHz": 2.0}}}, "structure": {"cell": {"a": 12.775, "b": 7.516, "c": 9.397}, "sites": [["Nd", "8g", 0.1601, 0.1681, 0.25], ["Co", "4a", 0, 0, 0], ["Co", "8e", 0.33, 0, 0], ["Al", "4c", 0, 0.871, 0.25], ["Al", "8f", 0, 0.3331, 0.033], ["Al", "8g", 0.1059, 0.556, 0.25], ["Al", "16h", 0.1679, 0.1674, 0.5699]], "relaxed_in": "r²SCAN", "starting_structure": "a calculated one from the Materials Project"}, "ground_state": {"method": "r²SCAN", "program": "our DFT code", "energy_above_hull_meV_per_atom": 24, "magnetic_order_without_4f_moments": "none"}, "notes_on_the_results": {"notes": ["In 10²¹ V/m², Vzz comes out as +2.35 (asymmetry 1.00) at Nd. That isn't given as a value, since the 4f electrons are frozen as a round shell, which leaves out their own gradient.", "By Löwdin's projections, Al2's p orbital along the axis of Vzz holds 0.60 electrons, and the two across it 0.81 each on average; Al3's p orbital along the axis of Vzz holds 0.66 electrons, and the two across it 0.76 each on average; Al4's p orbital along the axis of Vzz holds 0.69 electrons, and the two across it 0.79 each on average. These counts move charge from anions to cations, so they compare only between sites with like neighbours, and to about 0.03 electron. In our tests such counts followed large changes of a gradient, but not always those of about 10%.", "At Co1 and Co2, a coarser mesh of k-points may change the gradient by up to a quarter, or by 0.04 × 10²¹ V/m² where it is small.", "Where the asymmetry is near 1, Vzz's sign and axis say little."]}, "run_times": {"this_property": ["Our DFT code, r²SCAN single point with electric field gradients, 2 runs (28 atoms): 17 s (144 k-points) and 25 s (240 k-points) on 16 vCPUs (AMD EPYC).", "Our DFT code, r²SCAN single point (28 atoms, 192 k-points): 28 s on 16 vCPUs (AMD EPYC).", "Together these used 19 vCPU-minutes."]}}